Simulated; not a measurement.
{"material": "Pm-3m ErMg(110) on Cmcm TiSi₂(021)", "family": "joints between two conductors", "design": {"substrate": "TiSi2 Cmcm", "film": "ErMg", "fit": 1}, "method": "One abrupt interface between two stoichiometric slabs in vacuum, at 0 K, with the film strained to the substrate. Indices are on the axes of each space group's standard setting. Each crystal was relaxed beforehand in r²SCAN+rVV10 in VASP. The learned potential PET-MAD ranked its faces and endings, and with D3 chose the arrangement, and but for magnetic metals and some other magnets set the film's thinning and inner displacements and each slab's far face, which DFT holds as they are. r²SCAN+rVV10 in our DFT code (PAW, 480 eV, dipole correction) relaxed up to 6 Å on each side of the interface, and the same atoms of each slab alone, for up to three pairs of endings. The values are those of the pair with the highest work of separation less the cost of its two cuts, which is the potential's less what the bare slabs gain in DFT.", "check_against_measurements": {"summary": "The works were compared with published values for 30 pairs. The 6 pairs of solid elements, whose values rest on estimated surface energies, were 0.27 J/m² off (root mean square), but the 24 of a metal on a carbide, nitride or boride, mostly measured as liquid drops and then raised by 28% (the median by which the solid metals' calculated surface energies exceed their liquids' measured surface tensions), were 1.3 J/m² too high on average, and their differences hardly beat predicting none (1.15 against 1.26 J/m²). The work functions of 41 faces, nearly all of elements, were 0.31 eV off, and 0.11 eV too low on average. Works between other compounds, and the distance, are unchecked. About a fifth of the library was added after this comparison: most of its magnets, ordered alloys and semimetals, every crystal of over 24 atoms, and those with Pr, Nd or a noble gas.", "properties": {"work of separation": {"bar": "missed, with an error in a change of 1.18 J/m², against a bar of 0.45 and 1.44 for predicting no change", "least_change_taken_as_resolved": "1.45 J/m²"}, "contact potential": {"bar": "missed, with an error in a change of 0.41 eV, against a bar of 0.30 and 0.82 for predicting no change", "least_change_taken_as_resolved": "0.45 eV"}}}, "known_limit": "Where our DFT code holds a lanthanide's 4f shell in the core, it uses pslibrary's PAW files with an added f projector. That projector was set by agreement with VASP, so a repeat in VASP isn't wholly independent.", "warnings": ["The 4f electrons of Er are held in the core, as for a trivalent atom, by pslibrary's PAW files with an added f projector that was set by agreement with VASP.", "Nothing tests how far the two crystals would react in time, or whether this interface could be grown. Other faces, endings or oxygen contents can give very different values."], "substrate": {"formula": "TiSi2", "space_group": "Cmcm", "lattice_lengths_A": [3.522, 13.501, 3.563], "face": "(021)", "cells_in_the_ending": 1, "outer_planes_before_relaxing": "Si, Si at 0.4 Å, Ti₂ at 1.2 Å, Si at 1.9 Å", "on_the_relaxed_bare_face": "each element's outermost atom lies at a depth of 0.0 Å for Si and 1.0 Å for Ti", "bare_work_function_eV": 4.9}, "film": {"formula": "ErMg", "space_group": "Pm-3m", "lattice_lengths_A": [3.749, 3.749, 3.749], "face": "(110)", "cells_in_the_ending": 1, "outer_planes_before_relaxing": "ErMg, ErMg at 2.7 Å", "on_the_relaxed_bare_face": "each element's outermost atom lies at a depth of 0.0 Å for Mg and 0.2 Å for Er", "note": "The lattice lengths are the unstrained crystal's, and the bare levels the strained film's.", "bare_work_function_eV": 3.75}, "fit": "4 cells of ErMg(110) on 3 of TiSi₂(021), with [1-1-2] along [31-2], in 80.7 Å² and 112 atoms; the film is strained by +1.8% and −0.3% in the plane and −0.6% along its normal", "values": {"work_of_separation_J_per_m2": 2.85, "shortest_distance_across_A": 2.55, "contact_potential_eV": -1.14}, "standard_errors": {}, "definitions": {"work_of_separation_J_per_m2": "The energy to part the interface into two relaxed slabs, with the film still strained.", "shortest_distance_across_A": "The shortest distance between an atom of the substrate and one of the film.", "contact_potential_eV": "The film's work function less the substrate's, on the bare faces that join."}, "search": ["the learned potential PET-MAD, with D3's dispersion, relaxed 32 placings, and has a work of separation of 2.91 J/m² for this one", "TiSi₂ ends, before relaxing and in one cell of its face, in Si, Si at 0.4 Å, Ti₂ at 1.2 Å, Si at 1.9 Å", "ErMg ends, before relaxing and in one cell of its face, in ErMg, ErMg at 2.7 Å", "the potential has no spin, and was given Y in place of Er"], "other_endings": [], "bonding": "shortest distance across 2.55 Å (Mg–Si, the film's atom first); contacts within 1.17 times their covalent radii and 0.7 Å of both atoms' shortest: Mg–Si 7.4 per nm² at 2.55–2.91 Å, Er–Si 14.9 per nm² at 2.77–3.11 Å, Er–Ti 5.0 per nm² at 3.14–3.36 Å", "structure": {"cell_A": [[5.284, 7.633, 0.0], [-5.284, 7.633, 0.0], [0.0, 0.0, 38.4]], "symbols": "Si Si Ti Ti Si Si Si Si Ti Ti Si Si Si Si Ti Ti Si Si Si Si Ti Ti Si Si Si Si Ti Ti Si Si Si Si Ti Ti Si Si Si Si Ti Ti Si Si Si Si Ti Ti Si Si Si Si Ti Ti Si Si Si Si Ti Ti Si Si Si Si Ti Ti Si Si Si Si Ti Ti Si Si Er Mg Er Mg Er Mg Er Mg Er Mg Er Mg Er Mg Er Mg Er Mg Er Mg Er Mg Er Mg Er Mg Er Mg Er Mg Er Mg Er Mg Er Mg Er Mg Er Mg", "substrate_atoms": 72, "positions_from_the_learned_potential_A": [[1.76, 10.29, 7.04], [-3.52, 6.15, 7.4], [-0.0, 8.67, 8.09], [-0.0, 11.91, 8.31], [0.0, 14.5, 8.91], [1.76, 10.08, 9.34], [1.76, 12.31, 10.14], [0.0, 7.74, 10.54], [-0.0, 10.3, 11.21], [-0.0, 13.61, 11.48], [1.76, 8.54, 12.1], [1.76, 11.66, 12.46], [-3.52, 6.25, 13.3], [-0.0, 9.37, 13.65], [0.01, 11.94, 14.29], [0.03, 15.22, 14.58], [1.76, 10.21, 15.17], [-3.52, 5.63, 15.68], [-0.01, 7.82, 16.38], [0.0, 11.04, 16.88], [-0.04, 13.58, 17.57], [1.77, 9.24, 17.43], [1.76, 11.6, 18.54], [-3.51, 7.64, 18.89], [-1.76, 10.29, 7.04], [3.52, 6.15, 7.4], [-3.52, 8.67, 8.09], [1.76, 4.28, 8.31], [1.76, 6.87, 8.91], [-1.76, 10.08, 9.34], [-1.76, 12.31, 10.14], [-3.52, 7.74, 10.54], [1.76, 2.67, 11.21], [1.76, 5.97, 11.48], [-1.76, 8.54, 12.1], [-1.76, 11.66, 12.46], [3.52, 6.25, 13.3], [-3.52, 9.37, 13.68], [1.76, 4.29, 14.3], [1.76, 7.6, 14.54], [-1.73, 10.15, 15.23], [3.58, 5.59, 15.6], [-3.52, 7.83, 16.52], [1.77, 3.28, 16.77], [1.76, 5.91, 17.23], [-1.67, 9.18, 17.68], [-1.94, 11.77, 18.35], [3.19, 7.55, 18.69], [-0.0, 2.65, 7.04], [-0.0, 6.15, 7.4], [3.52, 8.67, 8.09], [-1.76, 4.28, 8.31], [-1.76, 6.87, 8.91], [-0.0, 2.44, 9.34], [-0.0, 4.68, 10.14], [3.52, 7.74, 10.54], [-1.76, 2.67, 11.21], [-1.76, 5.97, 11.48], [-0.0, 0.9, 12.1], [-0.0, 4.03, 12.46], [0.0, 6.25, 13.3], [3.53, 9.37, 13.65], [-1.77, 4.31, 14.29], [-1.79, 7.59, 14.58], [-0.03, 2.52, 15.23], [-0.06, 5.59, 15.6], [3.54, 7.82, 16.38], [-1.75, 3.41, 16.88], [-1.72, 5.95, 17.57], [-0.08, 1.54, 17.68], [0.19, 4.13, 18.35], [0.33, 7.56, 18.69], [1.77, 9.57, 31.23], [4.41, 7.67, 31.36], [-0.87, 1.94, 28.7], [1.77, 7.66, 28.63], [1.77, 9.57, 25.99], [4.41, 7.66, 25.99], [-0.88, 1.97, 23.35], [1.77, 7.64, 23.35], [1.77, 9.36, 20.58], [4.76, 7.74, 20.68], [1.77, 5.76, 31.23], [-0.88, 11.48, 31.36], [-0.87, 13.39, 28.7], [1.77, 3.85, 28.63], [1.77, 5.76, 25.99], [-0.88, 11.48, 25.99], [-0.87, 13.38, 23.35], [1.77, 3.86, 23.31], [1.76, 5.76, 20.5], [-0.71, 11.43, 20.6], [-3.52, 9.57, 31.23], [-0.88, 7.67, 31.36], [-0.87, 9.57, 28.7], [-3.51, 7.66, 28.63], [-3.52, 9.57, 25.99], [-0.88, 7.66, 25.99], [-0.87, 9.6, 23.35], [-3.51, 7.77, 23.22], [-3.52, 10.0, 20.42], [-1.23, 7.74, 20.68], [-3.52, 5.76, 31.23], [-0.88, 3.85, 31.36], [-0.87, 5.76, 28.7], [1.77, 11.48, 28.63], [-3.52, 5.76, 25.99], [-0.88, 3.85, 25.99], [-0.89, 5.75, 23.36], [1.77, 11.39, 23.36], [-3.52, 5.61, 20.83], [-1.04, 3.8, 20.62]], "relaxed_positions_A": [[1.76, 10.29, 7.04], [-3.52, 6.15, 7.4], [-0.0, 8.67, 8.09], [-0.0, 11.91, 8.31], [0.0, 14.5, 8.91], [1.76, 10.08, 9.34], [1.76, 12.31, 10.14], [0.0, 7.74, 10.54], [-0.0, 10.3, 11.21], [-0.0, 13.61, 11.48], [1.76, 8.54, 12.1], [1.76, 11.66, 12.46], [-3.52, 6.25, 13.3], [-0.0, 9.38, 13.69], [0.0, 11.97, 14.31], [0.02, 15.23, 14.62], [1.76, 10.24, 15.21], [-3.52, 5.65, 15.7], [-0.01, 7.83, 16.45], [-0.01, 11.08, 16.95], [-0.05, 13.63, 17.61], [1.76, 9.28, 17.48], [1.76, 11.64, 18.6], [-3.52, 7.64, 18.94], [-1.76, 10.29, 7.04], [3.52, 6.15, 7.4], [-3.52, 8.67, 8.09], [1.76, 4.28, 8.31], [1.76, 6.87, 8.91], [-1.76, 10.08, 9.34], [-1.76, 12.31, 10.14], [-3.52, 7.74, 10.54], [1.76, 2.67, 11.21], [1.76, 5.97, 11.48], [-1.76, 8.54, 12.1], [-1.76, 11.66, 12.46], [3.52, 6.25, 13.3], [-3.52, 9.37, 13.71], [1.76, 4.32, 14.32], [1.76, 7.61, 14.59], [-1.74, 10.18, 15.27], [3.57, 5.64, 15.61], [-3.52, 7.84, 16.57], [1.76, 3.33, 16.84], [1.76, 5.94, 17.29], [-1.7, 9.22, 17.71], [-1.92, 11.8, 18.41], [3.17, 7.56, 18.74], [-0.0, 2.65, 7.04], [-0.0, 6.15, 7.4], [3.52, 8.67, 8.09], [-1.76, 4.28, 8.31], [-1.76, 6.87, 8.91], [-0.0, 2.44, 9.34], [-0.0, 4.68, 10.14], [3.52, 7.74, 10.54], [-1.76, 2.67, 11.21], [-1.76, 5.97, 11.48], [0.0, 0.9, 12.1], [0.0, 4.03, 12.46], [0.0, 6.25, 13.3], [3.53, 9.38, 13.69], [-1.76, 4.34, 14.31], [-1.78, 7.59, 14.62], [-0.02, 2.54, 15.27], [-0.05, 5.64, 15.61], [3.53, 7.83, 16.45], [-1.75, 3.45, 16.95], [-1.71, 6.0, 17.61], [-0.06, 1.59, 17.71], [0.16, 4.17, 18.41], [0.36, 7.56, 18.74], [1.76, 9.59, 31.13], [4.41, 7.68, 31.26], [-0.88, 1.95, 28.6], [1.77, 7.68, 28.53], [1.77, 9.59, 25.89], [4.41, 7.68, 25.89], [-0.88, 1.98, 23.35], [1.77, 7.66, 23.34], [1.76, 9.37, 20.61], [4.76, 7.78, 20.73], [1.76, 5.77, 31.13], [-0.88, 11.5, 31.26], [-0.88, 13.4, 28.6], [1.77, 3.86, 28.53], [1.77, 5.77, 25.89], [-0.88, 11.5, 25.89], [-0.87, 13.39, 23.33], [1.77, 3.87, 23.27], [1.76, 5.77, 20.53], [-0.72, 11.43, 20.7], [-3.52, 9.59, 31.13], [-0.88, 7.68, 31.26], [-0.88, 9.59, 28.6], [-3.51, 7.68, 28.53], [-3.52, 9.59, 25.89], [-0.88, 7.68, 25.89], [-0.87, 9.61, 23.35], [-3.52, 7.78, 23.2], [-3.52, 10.03, 20.41], [-1.23, 7.78, 20.73], [-3.52, 5.77, 31.13], [-0.88, 3.86, 31.26], [-0.88, 5.77, 28.6], [1.77, 11.5, 28.53], [-3.52, 5.77, 25.89], [-0.88, 3.86, 25.89], [-0.88, 5.76, 23.33], [1.77, 11.4, 23.31], [-3.52, 5.64, 20.86], [-1.04, 3.8, 20.7]], "largest_force_eV_per_A": 0.013}, "run_times": ["structure search with the learned potential PET-MAD and D3 (112 atoms): 117 s on 16 vCPUs (AMD EPYC).", "r²SCAN+rVV10 relaxation of a slab in our DFT code, 3 runs (40 to 112 atoms): 80 to 164 s each on 16 vCPUs (AMD EPYC, Intel Xeon).", "r²SCAN+rVV10 single point of a slab in our DFT code, 3 runs (40 to 112 atoms): 97 to 261 s each on 16 vCPUs (Intel Xeon)."]}